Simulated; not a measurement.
{"formula": "CsTlCu2I4", "space_group": "I222", "property": "refractive index and optical absorption", "method": {"name": "r²SCAN with spin–orbit coupling, by independent particles, with the shift that would give HSE06's gap without the coupling, and without excitons, local fields or phonons", "program": "dft", "known_error": "In our tests it missed 15 measured gaps of compounds of Tl, Pb or Bi by 0.4 eV on average, mostly too low, and eight refractive indices were 4% too high."}, "notes": ["Each transition is smeared by 0.1 eV, which limits how well an onset is placed.", "In our tests on five halides of Tl or Pb, HSE06's gap with the coupling was 0.4 to 1.0 eV narrower than the measured one.", "The remaining notes are on the crystal's structure and ground state.", "r²SCAN binds monovalent Cu in halides too weakly against divalent Cu and the metal, by 0.3 to 0.5 eV for each Cu atom in our tests against measurement. So it makes the real CuCl, CuBr and CuI unstable, and halides with less Cu too stable.", "r²SCAN+rVV10 puts Cu's and Ag's filled d levels too high, so such a compound's gap is typically 1 to 2 eV too narrow, and can close.", "With spin–orbit coupling a gap in r²SCAN+rVV10 is usually too narrow, so it needn't be nearer the real one than the gap without."], "values": {"refractive_index_at_long_wavelengths": 2.07, "electronic_permittivity": 4.27, "refractive_index_at_589_nm": 2.17, "refractive_index_at_589_nm_by_polarisation": {"along a": 2.22, "along b": 2.15, "along c": 2.14}, "birefringence_at_long_wavelengths": 0.079, "birefringence_at_589_nm": 0.086, "abbe_number": 13, "onset_of_direct_absorption_at_1_per_μm_eV": 3.41, "onset_above_band_gap_eV": 0.15, "onset_of_direct_absorption_at_10_per_μm_eV": 3.71, "direct_absorption_at_589_nm_per_μm": 0, "efficiency_of_an_ideal_solar_cell_0.5_μm_thick_by_direct_absorption_percent": 1.7}, "structure": {"cell": {"a": 8.341, "b": 8.48, "c": 8.818}, "sites": [["Cs", "2a", 0, 0, 0], ["Tl", "2d", 0, 0.5, 0], ["Cu", "4h", 0.5, 0.3508, 0], ["I", "8k", 0.2044, 0.2129, 0.3135]], "relaxed_in": "r²SCAN+rVV10", "starting_structure": "a calculated one from the Alexandria database"}, "ground_state": {"method": "r²SCAN+rVV10", "program": "dft", "energy_above_hull_meV_per_atom": 100, "magnetic_order": "none"}, "notes_on_the_results": {"notes": ["Every transition is moved up by 1.01 eV, which without the coupling would make the least direct gap 3.85 eV, as in HSE06. The coupling narrows r²SCAN's least direct gap by 0.55 eV, to 2.30 eV, which the shift makes 3.31 eV. It narrows r²SCAN's band gap by 0.52 eV, and the same change turns the 3.78 eV in HSE06 into 3.26 eV.", "Some polarisation reaches 1 per μm at 3.37 eV, and at 3.54 eV all of them do, a spread of 0.17 eV. By axis, it is first reached at 3.54 eV along a, 3.37 eV along b and 3.39 eV along c.", "Up to 10 eV, the mean ε₂, smoothed by 0.1 eV, has peaks of 3.9 at 4.1 eV and 4.8 at 5.8 eV.", "Without the coupling, by the same functional and shift, absorption would reach 1 per μm at 3.85 eV, which is 0.07 eV above its band gap of 3.78 eV; the index at 589 nm would be 2.14; the Abbe number would be 15.3; a film's efficiency would be 0.2%.", "HSE06's own gap with the coupling is 3.07 eV, where this spectrum takes 3.26."]}, "run_times": {"this_property": ["r²SCAN single point, 2 runs (8 atoms): 14 s (3×3×3 k-mesh) and 14 s (5×5×5 k-mesh) on 4 vCPUs (Intel Xeon).", "r²SCAN single point with band energies, 3 runs (8 atoms, 3×3×3 k-mesh): from 26 s (bands at 15 k-points) to 49 s (bands at 56 k-points) on 4 vCPUs (Intel Xeon), summing to 2.0 min.", "HSE06 single point with band energies (8 atoms, 3×3×3 k-mesh, bands at 8 k-points): 36 s on 16 vCPUs (Intel Xeon).", "r²SCAN+SOC single point with band energies (8 atoms, 3×3×3 k-mesh, with a search for the band edges over many further k-points): 9 s on 16 vCPUs (Intel Xeon).", "r²SCAN+SOC single point with independent-particle optics (8 atoms, 4×4×4 k-mesh, 12×12×12 k-mesh for the optics, 234 bands): 11 min on 16 vCPUs (Intel Xeon).", "r²SCAN single point with independent-particle optics (8 atoms, 4×4×4 k-mesh, 12×12×12 k-mesh for the optics, 117 bands): 2.7 min on 16 vCPUs (Intel Xeon).", "r²SCAN single point with independent-particle optics (8 atoms, 4×4×4 k-mesh, 117 bands, k·p interpolation between the k-points): 93 s on 4 vCPUs (Intel Xeon).", "Together these used 4.1 vCPU-hours."]}}